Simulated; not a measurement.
{"step": "CH2CCCH2CHC* → CH2CCCHCHC* + H*", "face": "Ir(211)", "about": "Part of a network of reactions for the thermal atomic layer deposition of Ir on itself. The slab was cut from the crystal at rev-vdW-DF2's lattice (a = 3.859 Å), and is 8.5 Å thick, with its lowest 50% of atoms held. It has (111) terraces three atoms wide, between (100) steps. In rev-vdW-DF2's tests of this slab with Cl, CO and an adatom, a finer k-mesh than the energies' moved an energy of adsorption by up to 0.008 eV (0.4%), a wider cell (where the site was the same) by 0.009 eV (0.5%), and more held layers by 0.02 eV (1.2%), where the percentages are of those energies' mean size.", "method": "Plane-wave PAW DFT in our DFT code. rev-vdW-DF2 made the structures and vibrations, from starts that learned potentials proposed, and r²SCAN+rVV10, optB88-vdW and RPBE are single points on those structures. optB88-vdW is close kin to rev-vdW-DF2, so their agreement shows little, and RPBE has no dispersion, so it binds large fragments too weakly. A star marks what is adsorbed. Each fragment is alone in its cell on a clean face, where a film that grows is crowded and rough. Energies are electronic, with no zero-point energy unless they say so. The slab is Ir72, with its lowest 36 atoms held, in a cell of 1.09 nm² by 25 Å, with a dipole correction. Its k-mesh is 2×2 shifted for structures and 3×3 shifted for energies, which are extrapolated from a Gaussian smearing of 0.2 eV. Each energy had a search for lower electronic states. rev-vdW-DF2's also tested for a magnet, and the other methods have spin only where it found one. Wavenumbers are with the slab held still, so by the reduced mass the stretch of a bond to one of its atoms is too low, by up to about half where that atom is much the lighter. Reactants and products are each at their lowest found, and apart, from runs that aren't among those timed here. Atoms count as bonded within 1.22 times the sum of their covalent radii plus 0.1 Å, and hollows of different stacking aren't told apart.", "search": "The learned potential PET-MAD began 18 scans and 40 guesses with the bonds half made, and refined the lowest, which it also tried at 24 other places. Another learned potential climbed from 32 copies of the lowest tops. DFT tried 2 of the lowest paths, and a lower one may exist. Moves between sites and conformers are taken to be faster than the step. One calculator jumped between all these structures, which is the likely cause of any warning on its trajectory's energy.", "known_errors": ["Against 15 barriers of small molecules on Ru, Rh, Ir and NiAl, derived from measurements (three are those of functionals that match molecular beams, one of them RPBE), the mean absolute error was 0.41 eV (46% of the mean size) in rev-vdW-DF2, 0.50 (55%) in r²SCAN+rVV10, 0.35 (39%) in optB88-vdW and 0.16 (18%) in RPBE. On average rev-vdW-DF2 put the 7 from the gas 0.56 eV (77%) too low, the 5 splittings on the surface 0.29 eV (31%) too low and the 3 recombinations 0.28 eV (22%) too high. In rev-vdW-DF2, 29 differences between them of over 0.2 eV (0.87 on average) were 58% off, and 86% had the right sign. So rev-vdW-DF2 missed our pass mark (0.2 eV and 25%, with differences under 50% off and 85% right in sign). RPBE met it. Trends between faces are barely tested. No measured case had a halogen, a precursor or a large ligand, or was on Mo or a silicide.", "A random 162 steps were searched again on PET-MAD alone, about three times as hard and from another seed. In rev-vdW-DF2 its top was over 0.1 eV lower (about 14% of a typical barrier) in 24, and that much higher in 11. Only 10 of the lower ones were converged saddles that lead to the products, and those were at most 0.5 eV lower.", "As a test of the program alone, VASP made r²SCAN+rVV10 single points on the same structures for 1099 steps of smaller fragments without spin. Its barriers differed from our DFT code's by a mean 0.004 eV (0.6% of their mean size), and by at most 0.03."], "outcome": "The top is a saddle that was converged on DFT's forces, with a negative curvature along its mode. DFT relaxations from its two sides gave the structures before and after it. Those could stop at 0.05 eV/Å, so either may be a shelf and no true minimum.", "top_above_the_reactants_eV": {"rev-vdW-DF2": 1.1, "r²SCAN+rVV10": 1.15, "optB88-vdW": 1.09, "RPBE": 1.18, "range": "0.09 eV, 8% of their mean size (0.06 eV without RPBE)"}, "reaction_energy_eV": {"rev-vdW-DF2": -0.32, "r²SCAN+rVV10": -0.42, "optB88-vdW": -0.21, "RPBE": -0.06, "range": "0.36 eV, 143% of their mean size (0.21 eV without RPBE)", "signs": "agree"}, "rates": {"about": "By transition-state theory, at kT/h over the highest in free energy of the top and the two sides, with no tunnelling, diffusion or count of equivalent paths. Where two fragments meet, a constant is per site, and is to be multiplied by both coverages. The adsorbate's atoms vibrate harmonically on a rigid slab, with imaginary modes and those under 50 cm⁻¹ raised to that, which understates the entropy of what is loosely bound.", "°C": [200, 300, 400], "forward": {"rev-vdW-DF2_zero_point_change_to_the_top_eV": -0.2, "rev-vdW-DF2_prefactor_over_the_top_at_300_°C_per_s": "1.6e+13", "log10_rate_constant_per_s": {"rev-vdW-DF2": [3.4, 5.2, 6.5], "r²SCAN+rVV10": [3.0, 4.9, 6.2], "optB88-vdW": [3.6, 5.4, 6.6], "RPBE": [2.6, 4.5, 5.9], "range": [1.0, 0.9, 0.7], "range_without_RPBE": [0.6, 0.5, 0.4]}}, "backward": {"rev-vdW-DF2_zero_point_change_to_the_top_eV": -0.03, "rev-vdW-DF2_prefactor_over_the_top_at_300_°C_per_s": "2.3e+13", "log10_rate_constant_per_s": {"rev-vdW-DF2": [-1.6, 1.1, 2.9], "r²SCAN+rVV10": [-3.1, -0.1, 1.9], "optB88-vdW": [-0.3, 2.2, 3.9], "RPBE": [0.4, 2.7, 4.3], "range": [3.5, 2.8, 2.4], "range_without_RPBE": [2.8, 2.3, 2.0]}}}, "in_rev-vdW-DF2": {"apart": {"CH2CCCH2CHC*": "C to 3 Ir; C to 1 Ir (×2); C to 2 Ir (×2)", "CH2CCCHCHC*": "C to 3 Ir; C to 1 Ir (×3); C to 2 Ir (×2)", "H*": "H to 2 Ir"}, "along_the_path": {"before": {"eV_against_the_top_on_the_structures_mesh": -0.51, "parting_C4–H6_Å": 1.11, "bonded": "C to 2 Ir (×3); C to 1 Ir"}, "top": {"eV_against_the_top_on_the_structures_mesh": 0.0, "parting_C4–H6_Å": 1.51, "bonded": "C to 2 Ir (×3); H to 1 Ir; C to 1 Ir"}, "after": {"eV_against_the_top_on_the_structures_mesh": -0.93, "parting_C4–H6_Å": 3.15, "bonded": "C to 4 Ir; H to 1 Ir; C to 1 Ir (×2); C to 2 Ir"}}, "at_the_top": {"bonds_to_the_slab_Å": {"C1–Ir(s)": [1.98, 1.98], "H6–Ir(s)": [1.75], "C7–Ir(s)": [2.02, 2.25], "C8–Ir(s)": [2.08, 2.13], "C9–Ir(s)": [2.21]}, "own_bonds_Å": {"C1–C2": 1.38, "C2–C4": 1.44, "C4–C7": 1.48, "C7–C8": 1.42, "C8–C9": 1.41}, "bader_charge_e": -0.53, "bader_charges_e": {"C1": -0.3, "C2": 0.01, "C4": 0.01, "C7": -0.16, "C8": -0.26, "C9": -0.06}, "work_function_eV": {"clean": 5.53, "with_it": 4.73}, "d_band_centre_of_the_bonded_atoms_when_clean_eV": -2.08, "largest_move_of_a_slab_atom_Å": 0.17, "wavenumbers_cm-1": "924i 127 150 223 256 322 361 388 423 439 479 521 605 666 712 718 800 884 904 955 1005 1047 1139 1209 1264 1328 1395 1426 1481 2995 3008 3042 3095", "structure_Å": "C1 0.00 0.00 0.72; C2 0.38 0.63 1.89; H3 -0.15 0.37 2.81; C4 1.23 1.80 1.94; H5 1.20 2.35 2.89; H6 0.41 2.68 1.02; C7 2.51 1.92 1.21; C8 3.72 2.56 1.56; C9 4.94 2.44 2.27; H10 5.50 3.34 2.53; H11 5.10 1.57 2.92; Ir(s) 0.25 0.45 -1.19; Ir(s) -1.23 -1.38 0.02; Ir(s) 0.51 3.07 -0.68; Ir(s) 2.72 1.23 -0.67; Ir(s) 2.97 3.81 0.07; Ir(s) 5.21 2.07 0.11"}}, "run_times": ["a search for a fragment's poses with the learned potential PET-MAD (83 atoms): 486 s on 16 vCPUs (Intel Xeon).", "a search for a step's saddles with the learned potential PET-MAD (83 atoms): 568 s on 16 vCPUs (AMD EPYC).", "rev-vdW-DF2 search for a saddle and its ends in our DFT code, with the learned potential PET-MAD choosing the steps (83 atoms): 706 s on 16 vCPUs (AMD EPYC).", "rev-vdW-DF2 relaxation of a slab in our DFT code (72 atoms): 37 s on 16 vCPUs (AMD EPYC).", "rev-vdW-DF2 single point on a slab in our DFT code, with a search for lower electronic states, 3 runs (72 to 83 atoms): 23 to 606 s each on 16 vCPUs (AMD EPYC).", "r²SCAN+rVV10 single point on a slab in our DFT code, with a search for lower electronic states, 2 runs (72 to 83 atoms): 120 to 310 s each on 16 vCPUs (AMD EPYC, Intel Xeon).", "optB88-vdW single point on a slab in our DFT code, with a search for lower electronic states, 2 runs (72 to 83 atoms): 48 to 211 s each on 16 vCPUs (AMD EPYC, Intel Xeon).", "RPBE single point on a slab in our DFT code, with a search for lower electronic states, 2 runs (72 to 83 atoms): 37 to 94 s each on 16 vCPUs (AMD EPYC, Intel Xeon).", "searches for saddles and their ends with a learned potential, and not DFT (83 atoms): 27 s on one shared H100.", "rev-vdW-DF2 force constants of an adsorbate by finite differences in our DFT code, 2 runs (83 atoms): 670 to 990 s each on 16 vCPUs (Intel Xeon)."]}